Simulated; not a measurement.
{"series": "F going under TiSi(210)", "what_changes": "the coverage", "about": "These values are gathered from the members' own records, and the series may have further members that aren't given here. A pair of members is compared in the methods that have both. The methods disagree on it if two put it in opposite orders, each by more than any stated margin, and it's otherwise too close to tell if one is within that margin. Signs are counted likewise. A percentage is null where the mean size is within the margin. Agreement between methods doesn't show that they're right.", "quantities": [{"quantity": "the shallow state's energy over that on the face, in eV", "methods_and_checks": ["Plane-wave PAW DFT in VASP 6.6.1, with its usual datasets at 450 eV. rev-vdW-DF2 made the structures, from the proposals of the learned potential PET-MAD. RPBE, BEEF-vdW and r²SCAN+rVV10 are single points on those, with all lengths scaled to each one's own lattice. The face is an ideal one, in a small cell with no other defect, and energies are electronic unless they say otherwise. The shallow zone is the first 2 to 3 Å under the face, and the deep one the next as many. The values are for one atom going under, while any others stay on the face. Our check against measurements, mostly quoted ones, had only lone atoms in pure metals, with no halogen and only two on a lattice site. It added the interstitials' zero-point energies. For the deepest H's energy against the enthalpy of solution in the bulk, in 14 cases (H), rev-vdW-DF2 was off by a mean 0.11 eV (24% of their mean size), and by 21% in the changes between them, which met our mark. The first figure is 42% in RPBE, 52% in BEEF-vdW and 23% in r²SCAN+rVV10. For the face's state against the deepest, beside the enthalpy of segregation, in 15 cases (C, S, Si and H), rev-vdW-DF2 was off by a mean 0.29 eV (23% of their mean size), and by 56% in the changes between them, which missed our mark. The first figure is 25% in RPBE, 25% in BEEF-vdW and 30% in r²SCAN+rVV10. Those on a lattice site were off by 0.70 eV (50%) and 0.75 eV (79%), against measurements that we had marked beforehand as weak. For the barriers against measured ones, most of which are of diffusion in the bulk and were set beside the inner hop's, in 15 cases (C, H, N and O), rev-vdW-DF2 was off by a mean 0.24 eV (18% of their mean size), and by 34% in the changes between them, which missed our mark. The first figure is 17% in RPBE, 19% in BEEF-vdW and 19% in r²SCAN+rVV10."], "members": [{"member": "1.0 on each nm²", "note": "The shallow state has one of the film's atoms 1.3 Å off its site, so its energy includes that rearrangement.", "rev-vdW-DF2": 2.7, "RPBE": 3.08, "BEEF-vdW": 2.96, "r²SCAN+rVV10": 2.88}, {"member": "5.1 on each nm²", "rev-vdW-DF2": 1.71, "RPBE": 1.99, "BEEF-vdW": 1.87, "r²SCAN+rVV10": 1.75}, {"member": "10.3 on each nm²", "note": "The state on the face isn't the lowest that was found. A structure with one of the film's atoms moved by over 1.5 Å lies 0.77 eV lower, in rev-vdW-DF2 on the structures' mesh, and such structures weren't sought for themselves. The shallow state isn't the lowest that was found. A structure with one of the film's atoms moved by over 1.5 Å lies 2.85 eV lower, in rev-vdW-DF2 on the structures' mesh, and such structures weren't sought for themselves. The top before the shallow state has a minimum on its outer side that lies 0.18 eV under that side's state, so the barrier from there is that much higher.", "rev-vdW-DF2": 2.14, "RPBE": 2.36, "BEEF-vdW": 2.29, "r²SCAN+rVV10": 2.24}], "agreement": {"margin": 0.05, "all methods": {"on_each_member's_sign": {"agree": 3, "disagree": 0}, "on_each_pair's_order": {"agree": 3, "disagree": 0}}, "RPBE against rev-vdW-DF2": {"on_each_member's_sign": {"agree": 3, "disagree": 0}, "on_each_pair's_order": {"agree": 3, "disagree": 0}, "mean_difference": 0.293, "mean_absolute_difference_as_percent_of_the_mean_size": 13.4, "mean_absolute_difference_in_changes_between_members_as_percent_of_their_mean_size": 16.2}, "BEEF-vdW against rev-vdW-DF2": {"on_each_member's_sign": {"agree": 3, "disagree": 0}, "on_each_pair's_order": {"agree": 3, "disagree": 0}, "mean_difference": 0.19, "mean_absolute_difference_as_percent_of_the_mean_size": 8.7, "mean_absolute_difference_in_changes_between_members_as_percent_of_their_mean_size": 11.1}, "r²SCAN+rVV10 against rev-vdW-DF2": {"on_each_member's_sign": {"agree": 3, "disagree": 0}, "on_each_pair's_order": {"agree": 3, "disagree": 0}, "mean_difference": 0.107, "mean_absolute_difference_as_percent_of_the_mean_size": 4.9, "mean_absolute_difference_in_changes_between_members_as_percent_of_their_mean_size": 14.1}}}, {"quantity": "the deep state's energy over that on the face, in eV", "methods_and_checks": ["Plane-wave PAW DFT in VASP 6.6.1, with its usual datasets at 450 eV. rev-vdW-DF2 made the structures, from the proposals of the learned potential PET-MAD. RPBE, BEEF-vdW and r²SCAN+rVV10 are single points on those, with all lengths scaled to each one's own lattice. The face is an ideal one, in a small cell with no other defect, and energies are electronic unless they say otherwise. The shallow zone is the first 2 to 3 Å under the face, and the deep one the next as many. The values are for one atom going under, while any others stay on the face. Our check against measurements, mostly quoted ones, had only lone atoms in pure metals, with no halogen and only two on a lattice site. It added the interstitials' zero-point energies. For the deepest H's energy against the enthalpy of solution in the bulk, in 14 cases (H), rev-vdW-DF2 was off by a mean 0.11 eV (24% of their mean size), and by 21% in the changes between them, which met our mark. The first figure is 42% in RPBE, 52% in BEEF-vdW and 23% in r²SCAN+rVV10. For the face's state against the deepest, beside the enthalpy of segregation, in 15 cases (C, S, Si and H), rev-vdW-DF2 was off by a mean 0.29 eV (23% of their mean size), and by 56% in the changes between them, which missed our mark. The first figure is 25% in RPBE, 25% in BEEF-vdW and 30% in r²SCAN+rVV10. Those on a lattice site were off by 0.70 eV (50%) and 0.75 eV (79%), against measurements that we had marked beforehand as weak. For the barriers against measured ones, most of which are of diffusion in the bulk and were set beside the inner hop's, in 15 cases (C, H, N and O), rev-vdW-DF2 was off by a mean 0.24 eV (18% of their mean size), and by 34% in the changes between them, which missed our mark. The first figure is 17% in RPBE, 19% in BEEF-vdW and 19% in r²SCAN+rVV10."], "members": [{"member": "1.0 on each nm²", "note": "The shallow state has one of the film's atoms 1.3 Å off its site, so its energy includes that rearrangement.", "rev-vdW-DF2": 3.23, "RPBE": 3.57, "BEEF-vdW": 3.46, "r²SCAN+rVV10": 3.33}, {"member": "5.1 on each nm²", "rev-vdW-DF2": 2.35, "RPBE": 2.56, "BEEF-vdW": 2.52, "r²SCAN+rVV10": 2.46}, {"member": "10.3 on each nm²", "note": "The state on the face isn't the lowest that was found. A structure with one of the film's atoms moved by over 1.5 Å lies 0.77 eV lower, in rev-vdW-DF2 on the structures' mesh, and such structures weren't sought for themselves. The shallow state isn't the lowest that was found. A structure with one of the film's atoms moved by over 1.5 Å lies 2.85 eV lower, in rev-vdW-DF2 on the structures' mesh, and such structures weren't sought for themselves. The top before the shallow state has a minimum on its outer side that lies 0.18 eV under that side's state, so the barrier from there is that much higher.", "rev-vdW-DF2": 2.44, "RPBE": 2.47, "BEEF-vdW": 2.51, "r²SCAN+rVV10": 2.52}], "agreement": {"margin": 0.05, "all methods": {"on_each_member's_sign": {"agree": 3, "disagree": 0}, "on_each_pair's_order": {"agree": 2, "disagree": 1}}, "RPBE against rev-vdW-DF2": {"on_each_member's_sign": {"agree": 3, "disagree": 0}, "on_each_pair's_order": {"agree": 2, "disagree": 1}, "mean_difference": 0.193, "mean_absolute_difference_as_percent_of_the_mean_size": 7.2, "mean_absolute_difference_in_changes_between_members_as_percent_of_their_mean_size": 35.2}, "BEEF-vdW against rev-vdW-DF2": {"on_each_member's_sign": {"agree": 3, "disagree": 0}, "on_each_pair's_order": {"agree": 2, "disagree": 0, "too_close_to_tell": 1}, "mean_difference": 0.157, "mean_absolute_difference_as_percent_of_the_mean_size": 5.9, "mean_absolute_difference_in_changes_between_members_as_percent_of_their_mean_size": 18.2}, "r²SCAN+rVV10 against rev-vdW-DF2": {"on_each_member's_sign": {"agree": 3, "disagree": 0}, "on_each_pair's_order": {"agree": 3, "disagree": 0}, "mean_difference": 0.0967, "mean_absolute_difference_as_percent_of_the_mean_size": 3.6, "mean_absolute_difference_in_changes_between_members_as_percent_of_their_mean_size": 3.4}}}, {"quantity": "the barrier from the face to the shallow state, in eV", "methods_and_checks": ["Plane-wave PAW DFT in VASP 6.6.1, with its usual datasets at 450 eV. rev-vdW-DF2 made the structures, from the proposals of the learned potential PET-MAD. RPBE, BEEF-vdW and r²SCAN+rVV10 are single points on those, with all lengths scaled to each one's own lattice. The face is an ideal one, in a small cell with no other defect, and energies are electronic unless they say otherwise. The shallow zone is the first 2 to 3 Å under the face, and the deep one the next as many. The values are for one atom going under, while any others stay on the face. Our check against measurements, mostly quoted ones, had only lone atoms in pure metals, with no halogen and only two on a lattice site. It added the interstitials' zero-point energies. For the deepest H's energy against the enthalpy of solution in the bulk, in 14 cases (H), rev-vdW-DF2 was off by a mean 0.11 eV (24% of their mean size), and by 21% in the changes between them, which met our mark. The first figure is 42% in RPBE, 52% in BEEF-vdW and 23% in r²SCAN+rVV10. For the face's state against the deepest, beside the enthalpy of segregation, in 15 cases (C, S, Si and H), rev-vdW-DF2 was off by a mean 0.29 eV (23% of their mean size), and by 56% in the changes between them, which missed our mark. The first figure is 25% in RPBE, 25% in BEEF-vdW and 30% in r²SCAN+rVV10. Those on a lattice site were off by 0.70 eV (50%) and 0.75 eV (79%), against measurements that we had marked beforehand as weak. For the barriers against measured ones, most of which are of diffusion in the bulk and were set beside the inner hop's, in 15 cases (C, H, N and O), rev-vdW-DF2 was off by a mean 0.24 eV (18% of their mean size), and by 34% in the changes between them, which missed our mark. The first figure is 17% in RPBE, 19% in BEEF-vdW and 19% in r²SCAN+rVV10."], "members": [{"member": "1.0 on each nm²", "note": "The shallow state has one of the film's atoms 1.3 Å off its site, so its energy includes that rearrangement.", "rev-vdW-DF2": 3.11, "RPBE": 3.45, "BEEF-vdW": 3.34, "r²SCAN+rVV10": 3.27}, {"member": "5.1 on each nm²", "rev-vdW-DF2": 2.08, "RPBE": 2.32, "BEEF-vdW": 2.22, "r²SCAN+rVV10": 2.18}, {"member": "10.3 on each nm²", "note": "The state on the face isn't the lowest that was found. A structure with one of the film's atoms moved by over 1.5 Å lies 0.77 eV lower, in rev-vdW-DF2 on the structures' mesh, and such structures weren't sought for themselves. The shallow state isn't the lowest that was found. A structure with one of the film's atoms moved by over 1.5 Å lies 2.85 eV lower, in rev-vdW-DF2 on the structures' mesh, and such structures weren't sought for themselves. The top before the shallow state has a minimum on its outer side that lies 0.18 eV under that side's state, so the barrier from there is that much higher.", "rev-vdW-DF2": 2.19, "RPBE": 2.36, "BEEF-vdW": 2.29, "r²SCAN+rVV10": 2.31}], "agreement": {"margin": 0.05, "all methods": {"on_each_member's_sign": {"agree": 3, "disagree": 0}, "on_each_pair's_order": {"agree": 2, "disagree": 0, "too_close_to_tell": 1}}, "RPBE against rev-vdW-DF2": {"on_each_member's_sign": {"agree": 3, "disagree": 0}, "on_each_pair's_order": {"agree": 2, "disagree": 0, "too_close_to_tell": 1}, "mean_difference": 0.25, "mean_absolute_difference_as_percent_of_the_mean_size": 10.2, "mean_absolute_difference_in_changes_between_members_as_percent_of_their_mean_size": 16.5}, "BEEF-vdW against rev-vdW-DF2": {"on_each_member's_sign": {"agree": 3, "disagree": 0}, "on_each_pair's_order": {"agree": 3, "disagree": 0}, "mean_difference": 0.157, "mean_absolute_difference_as_percent_of_the_mean_size": 6.4, "mean_absolute_difference_in_changes_between_members_as_percent_of_their_mean_size": 12.6}, "r²SCAN+rVV10 against rev-vdW-DF2": {"on_each_member's_sign": {"agree": 3, "disagree": 0}, "on_each_pair's_order": {"agree": 3, "disagree": 0}, "mean_difference": 0.127, "mean_absolute_difference_as_percent_of_the_mean_size": 5.1, "mean_absolute_difference_in_changes_between_members_as_percent_of_their_mean_size": 5.8}}}, {"quantity": "the barrier from the shallow state to the deep state, in eV", "methods_and_checks": ["Plane-wave PAW DFT in VASP 6.6.1, with its usual datasets at 450 eV. rev-vdW-DF2 made the structures, from the proposals of the learned potential PET-MAD. RPBE, BEEF-vdW and r²SCAN+rVV10 are single points on those, with all lengths scaled to each one's own lattice. The face is an ideal one, in a small cell with no other defect, and energies are electronic unless they say otherwise. The shallow zone is the first 2 to 3 Å under the face, and the deep one the next as many. The values are for one atom going under, while any others stay on the face. Our check against measurements, mostly quoted ones, had only lone atoms in pure metals, with no halogen and only two on a lattice site. It added the interstitials' zero-point energies. For the deepest H's energy against the enthalpy of solution in the bulk, in 14 cases (H), rev-vdW-DF2 was off by a mean 0.11 eV (24% of their mean size), and by 21% in the changes between them, which met our mark. The first figure is 42% in RPBE, 52% in BEEF-vdW and 23% in r²SCAN+rVV10. For the face's state against the deepest, beside the enthalpy of segregation, in 15 cases (C, S, Si and H), rev-vdW-DF2 was off by a mean 0.29 eV (23% of their mean size), and by 56% in the changes between them, which missed our mark. The first figure is 25% in RPBE, 25% in BEEF-vdW and 30% in r²SCAN+rVV10. Those on a lattice site were off by 0.70 eV (50%) and 0.75 eV (79%), against measurements that we had marked beforehand as weak. For the barriers against measured ones, most of which are of diffusion in the bulk and were set beside the inner hop's, in 15 cases (C, H, N and O), rev-vdW-DF2 was off by a mean 0.24 eV (18% of their mean size), and by 34% in the changes between them, which missed our mark. The first figure is 17% in RPBE, 19% in BEEF-vdW and 19% in r²SCAN+rVV10."], "members": [{"member": "1.0 on each nm²", "note": "The shallow state has one of the film's atoms 1.3 Å off its site, so its energy includes that rearrangement.", "rev-vdW-DF2": 1.12, "RPBE": 1.06, "BEEF-vdW": 1.12, "r²SCAN+rVV10": 1.15}, {"member": "5.1 on each nm²", "rev-vdW-DF2": 1.52, "RPBE": 1.39, "BEEF-vdW": 1.52, "r²SCAN+rVV10": 1.69}], "agreement": {"margin": 0.05, "all methods": {"on_each_member's_sign": {"agree": 2, "disagree": 0}, "on_each_pair's_order": {"agree": 1, "disagree": 0}}, "RPBE against rev-vdW-DF2": {"on_each_member's_sign": {"agree": 2, "disagree": 0}, "on_each_pair's_order": {"agree": 1, "disagree": 0}, "mean_difference": -0.095, "mean_absolute_difference_as_percent_of_the_mean_size": 7.2, "mean_absolute_difference_in_changes_between_members_as_percent_of_their_mean_size": 17.5}, "BEEF-vdW against rev-vdW-DF2": {"on_each_member's_sign": {"agree": 2, "disagree": 0}, "on_each_pair's_order": {"agree": 1, "disagree": 0}, "mean_difference": 0.0, "mean_absolute_difference_as_percent_of_the_mean_size": 0.0, "mean_absolute_difference_in_changes_between_members_as_percent_of_their_mean_size": 0.0}, "r²SCAN+rVV10 against rev-vdW-DF2": {"on_each_member's_sign": {"agree": 2, "disagree": 0}, "on_each_pair's_order": {"agree": 1, "disagree": 0}, "mean_difference": 0.1, "mean_absolute_difference_as_percent_of_the_mean_size": 7.6, "mean_absolute_difference_in_changes_between_members_as_percent_of_their_mean_size": 35.0}}}]}